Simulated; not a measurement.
{"formula": "Ta3N5", "space_group": "Cmcm", "property": "point defect", "of": {"defect": "Ti on Ta's site", "site": ["Ta", "4c", 0, 0.1968, 0.25]}, "method": {"name": "HSE06 supercell at one k-point, with the atoms relaxed from where r²SCAN left them after a search in PBEsol, and corrected for its size, with r²SCAN's changes of energy in a larger supercell of 160 atoms", "program": "VASP 6.6.1, with our DFT code for the band gap and the permittivities, and pydefect 0.10.1 for the correction", "known_error": "Only two deep acceptors' levels were checked, which were 0.06 and 0.13 eV deeper than measured; those tests had no larger supercell and no relaxation in the hybrid."}, "notes": ["Where Ti has a partly filled d or f shell, its levels are less sure, since its starting structures and spins are r²SCAN's, and a hybrid too can misplace such a shell.", "This Ti has no valence electron left to give once the defect's charge is −1, so at +3 the further holes are on the host's atoms, some of which may have formed a new bond. Only the nearest neighbours are listed, so longer bonds may be left out. An element's sites are numbered in the order in which the structure lists them.", "The remaining notes are on the crystal's structure and ground state.", "The gap in r²SCAN is typically 20 to 30% too narrow, by our tests."], "structure": {"cell": {"a": 3.873, "b": 10.26, "c": 10.296}, "sites": [["Ta", "4c", 0, 0.1968, 0.25], ["Ta", "8f", 0, 0.1334, 0.56], ["N", "4c", 0, 0.7631, 0.25], ["N", "8f", 0, 0.047, 0.1188], ["N", "8f", 0, 0.3079, 0.0741]], "relaxed_in": "r²SCAN", "starting_structure": "a measured one from the Crystallography Open Database"}, "values": {"host_band_gap_eV": 2.24, "stable_charges": [3, -1], "transition_levels": [{"charges": "+3/-1", "above_valence_band_eV": 0.99, "below_conduction_band_eV": 1.25}]}, "ground_state": {"method": "r²SCAN", "program": "our DFT code", "energy_above_hull_meV_per_atom": 0, "magnetic_order": "none"}, "notes_on_the_results": {"notes": ["Charges from +3 to −2 were calculated, in a supercell of 80 atoms whose images lie 10.3 Å apart. There, at one mean-value k-point, away from Γ, VASP relaxed 62 defect structures with PBEsol, and then, with r²SCAN, the best at each charge that the defect held. A relaxation stops, often at its first step in the second functional, once it is predicted to gain under 4 meV more in the first or 8 meV in the second, and that gain is counted. One that runs out of steps may have up to 50 meV left. The size correction (after Kumagai and Oba) uses a static permittivity of 33 to 56 by axis. Each of two sites of Ta had its own search through the charges. The numbers here are for the site Ta1, on which the defect costs least in r²SCAN, to within 0.05 eV, at a charge of +3.", "VASP then relaxed the perfect cell and six of the defect's structures in HSE06, on the same lattice. The perfect cell's atoms moved by up to 0.01 Å, which gained 0.02 eV, and the defect's structures were given the same moves beforehand. The valence-band top is the perfect cell's highest level, moved by r²SCAN's step from its k-point to the true top, and the gap of 2.2 eV is HSE06's by our DFT code. These values leave out spin–orbit coupling, which hardly changes the ground state's gap.", "With r²SCAN, VASP also relaxed the states that are stable or nearly so in a larger supercell, of 160 atoms whose images lie 12.9 Å apart, and corrected them likewise. That changed their energies by −0.36 eV at +3, −0.32 eV at +2, −0.29 eV at +1, −0.16 eV at 0 and +0.01 eV at −1. HSE06 wasn't run in that cell, and its energies at those charges are given the same changes.", "As the Fermi level rises through the gap, the defect's charge goes from +3 to −1. (+3/−1) lies 0.99 eV above the valence-band top and 1.25 eV below the conduction-band bottom. It takes more than one electron at once (negative U), and there the charge +2 lies 0.28 eV higher, +1 lies 0.78 eV higher and 0 lies 0.98 eV higher by a hydrogen-like estimate.", "Counting from the valence-band top, the study from r²SCAN's energies, in the same gap, has (+3/−1) at 0.86 eV.", "At a charge of −1, it has 6 N at 2.04 to 2.12 Å, where Ta had 6 N at 2.05 to 2.13 Å. At a charge of +3, it has 6 N at 2.01 to 2.06 Å, where Ta had 6 N at 2.05 to 2.13 Å, and 2 N atoms have moved 0.8 Å off their sites.", "The defect's own relaxation in HSE06 gained 0.05 eV at +3, 0.05 eV at +2, 0.02 eV at +1, 0.01 eV at 0, 0.00 eV at −1 and 0.12 eV at −2.", "The levels on the other site are only for information, and are from r²SCAN's energies in the first supercell, counted from HSE06's valence-band top. On Ta2 it costs 0.09 eV less in mid-gap, and has (+3/−1) at 0.58 eV."]}, "run_times": {"this_property": ["Our DFT code, r²SCAN single point (16 atoms, 48 k-points): 7 s on 4 vCPUs (AMD EPYC).", "Our DFT code, HSE06 single point with band energies (16 atoms, 81 k-points, bands at 10 k-points): 2.4 min on 16 vCPUs (AMD EPYC).", "Our DFT code, r²SCAN single point with band energies (16 atoms, 96 k-points, bands at 4 k-points): 10 s on 4 vCPUs (AMD EPYC).", "Our DFT code, r²SCAN DFPT Γ-point phonons, permittivity and Born charges with their ground state (16 atoms, 80 k-points, further k-points of its own for the field's response): 58 s on 16 vCPUs (Intel Xeon).", "pydefect, finite-size charge corrections, 79 runs: 2 to 4 s each on 4 vCPUs (AMD EPYC), summing to 3.4 min.", "Its runs, timed or not, include those on the perfect crystal, and the semilocal search for the defect's structures."]}}